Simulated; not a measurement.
{"material": "amorphous Si₅₆Zr₂₂Ge₁₃Al₉ oxide", "family": "silicate glasses and oxynitrides", "design": {"base": "Si", "second": "Al", "second_percent": 9, "third": "Ge", "third_percent": 13, "fourth": "Zr", "fourth_percent": 22, "nitrogen": 0}, "nominal_atomic_percent": {"Al": 3.05, "Ge": 4.4, "O": 66.16, "Si": 18.95, "Zr": 7.45}, "method": "One cell of this glass, which learned potentials quenched from the melt and DFT then relaxed. One cell's values scatter about the glass's. Springs kept the hot anions from pairing. So fast a quench leaves more disorder than a real glass has, and the composition may really crystallise or unmix. VASP then calculated the cells in r²SCAN+rVV10 at one k-point, without spin. A cell counts as relaxed if no force is over 0.15 eV/Å. A learned potential proposes how the ions follow a strain or a field, and directions in which it slides are pinned. That can leave one cell's modulus a fifth too high. The moduli are Voigt's averages, an upper bound. Neighbours are counted within 1.32 times the cation's usual distance to its three nearest anions, and their means are over the cations. The mean bond length averages each kind of bond's median. The formation energy is from the elements' crystals and molecules, whose runs had their own cutoff and k-meshes, with no correction. The electrons' responses are plain r²SCAN's. The spectrum is of independent electrons on a finer mesh, with the empty bands raised by HSE06's shift. Tauc's line is fitted where α is 30,000 to 200,000 per cm, and no gap is given where it ends well below the cells' lowest transitions. The index is at 633 nm, from ε∞ in a finite field, with that spectrum's dispersion.", "check_against_measurements": {"summary": "Against measurements on dense films and bulk glasses of oxides and oxynitrides, this method's mean error, and its root-mean-square error in a change, were: density 1% low and 5% (45 cases); Young's modulus 18% low and 21% (29 cases); index 1% high and 3% (34 cases); dielectric constant κ 3% low and 37% (76 cases); Tauc gap 13% low and 23% (31 cases, and 1 with no value). Over amorphous materials of all sorts, they were 1% high and 2% for 50 bond lengths, and 1% high and 13% for 53 coordination numbers. No formation energy or thermal conductivity was compared.", "properties": {"density": {"bar": "met", "least_change_taken_as_resolved": "12%"}, "Young's modulus": {"bar": "missed, with an error in a change of 21% (23% among films), against a bar of 11% and 64% for predicting no change", "least_change_taken_as_resolved": "26%"}, "refractive index": {"bar": "missed, with an error in a change of 4.1% among films, against a bar of 3.5% and 19% for predicting no change", "least_change_taken_as_resolved": "7%"}, "dielectric constant κ": {"bar": "missed, with an error in a change of 37% (45% among films), against a bar of 15% and 90% for predicting no change", "least_change_taken_as_resolved": "45%"}, "Tauc gap": {"bar": "missed, with an error in a change of 23%, against a bar of 9% and 39% for predicting no change", "least_change_taken_as_resolved": "26%"}, "mean bond length": {"bar": "missed, with an error in a change of 2.7% among films, against a bar of 2% and 22% for predicting no change", "least_change_taken_as_resolved": "4%"}, "mean coordination number": {"bar": "missed, with an error in a change of 13% (15% among films), against a bar of 10% and 69% for predicting no change", "least_change_taken_as_resolved": "17%"}}}, "atoms_in_the_cell": {"Al": 2, "Ge": 5, "O": 67, "Si": 19, "Zr": 8}, "density_g_per_cm3": 3.019, "youngs_modulus_gpa": 64.702, "mean_coordination": 4.324, "mean_bond_length_angstrom": 1.767, "formation_energy_ev_per_atom": -2.919, "static_dielectric_constant": 5.874, "refractive_index": 1.617, "tauc_gap_ev": 5.977, "bulk_modulus_gpa": 37.298, "shear_modulus_gpa": 26.717, "electronic_dielectric_constant": 2.565, "hse06_gap_between_levels_at_gamma_ev": 5.526, "failures": [], "structure_from_the_learned_potential": {"cubic_cell_side_angstrom": 11.504, "positions_angstrom": {"Al": [[1.418, 2.007, 2.891], [0.433, 10.881, 3.39]], "Ge": [[5.454, 8.941, 5.03], [5.325, 0.776, 5.537], [2.266, 7.474, 1.321], [3.159, 4.852, 6.395], [6.76, 8.972, 2.161]], "O": [[9.498, 3.907, 4.552], [5.771, 2.362, 9.854], [6.1, 9.69, 3.562], [0.421, 5.884, 9.254], [10.603, 1.842, 0.433], [2.191, 3.218, 1.912], [2.058, 3.514, 6.137], [8.457, 0.271, 2.536], [2.386, 6.298, 6.953], [0.968, 4.328, 11.307], [10.971, 2.01, 7.331], [6.406, 1.227, 6.98], [11.021, 10.809, 7.356], [6.851, 10.231, 1.001], [4.084, 1.825, 6.32], [7.803, 5.851, 1.334], [10.236, 4.779, 2.124], [5.877, 7.157, 4.375], [5.524, 5.212, 2.551], [0.735, 6.812, 1.936], [1.858, 8.022, 11.236], [10.278, 7.18, 3.4], [8.471, 8.38, 2.282], [10.845, 9.604, 2.833], [4.094, 5.156, 4.911], [1.336, 7.625, 4.427], [2.242, 1.61, 4.365], [5.605, 5.61, 11.394], [1.784, 10.192, 4.225], [9.468, 9.903, 9.398], [1.655, 8.89, 8.945], [9.726, 8.046, 11.362], [6.853, 4.062, 7.28], [10.1, 5.289, 11.194], [2.325, 10.72, 10.998], [3.551, 4.018, 11.171], [8.473, 1.664, 5.587], [9.292, 8.674, 7.206], [5.871, 7.661, 1.475], [6.635, 4.498, 4.55], [9.675, 4.325, 7.338], [7.472, 0.987, 0.038], [1.7, 0.902, 6.927], [4.955, 10.641, 5.669], [8.899, 9.063, 4.746], [3.742, 8.487, 5.056], [0.402, 0.654, 9.365], [3.558, 6.322, 9.824], [5.825, 1.607, 4.088], [8.422, 11.101, 7.31], [5.799, 2.687, 1.069], [10.644, 3.455, 9.575], [11.278, 2.699, 3.286], [9.347, 10.665, 0.368], [7.853, 3.443, 11.048], [3.362, 6.192, 1.014], [6.732, 8.75, 6.259], [8.606, 2.071, 8.267], [10.825, 0.304, 4.363], [4.083, 4.267, 7.753], [2.912, 8.529, 2.516], [8.37, 6.657, 5.866], [2.076, 1.938, 11.153], [0.972, 0.477, 2.079], [0.04, 9.884, 10.956], [0.336, 5.237, 4.123], [8.309, 2.875, 2.392]], "Si": [[2.479, 8.783, 4.102], [8.038, 11.352, 1.028], [9.949, 9.563, 10.879], [2.437, 1.935, 5.91], [0.375, 6.735, 3.538], [9.985, 2.991, 8.151], [4.0, 5.55, 11.155], [10.726, 4.197, 3.565], [8.071, 1.127, 7.048], [11.34, 4.779, 10.245], [6.209, 6.097, 1.295], [2.211, 3.375, 0.313], [6.654, 2.366, 11.208], [8.261, 8.255, 6.032], [9.622, 10.132, 7.816], [0.319, 0.684, 7.772], [5.483, 5.636, 4.218], [1.565, 9.449, 10.466], [9.65, 8.741, 3.387]], "Zr": [[9.455, 1.49, 3.852], [9.467, 3.346, 0.652], [9.611, 6.607, 1.208], [5.486, 2.934, 7.984], [2.016, 6.932, 8.778], [8.265, 4.721, 6.014], [0.736, 0.581, 11.351], [6.415, 3.073, 2.882]]}}, "structure_relaxed_by_dft": {"cubic_cell_side_angstrom": 11.483, "positions_angstrom": {"Al": [[1.424, 2.009, 2.878], [0.438, 10.863, 3.388]], "Ge": [[5.449, 8.918, 5.019], [5.315, 0.771, 5.537], [2.26, 7.441, 1.317], [3.133, 4.848, 6.365], [6.74, 8.973, 2.139]], "O": [[9.48, 3.877, 4.548], [5.766, 2.337, 9.836], [6.095, 9.685, 3.555], [0.412, 5.886, 9.236], [10.596, 1.836, 0.447], [2.177, 3.235, 1.905], [2.028, 3.504, 6.124], [8.452, 0.256, 2.555], [2.353, 6.299, 6.91], [0.972, 4.337, 11.286], [10.949, 1.997, 7.323], [6.381, 1.211, 6.989], [11.004, 10.77, 7.338], [6.836, 10.245, 0.983], [4.071, 1.835, 6.313], [7.792, 5.83, 1.349], [10.22, 4.76, 2.127], [5.874, 7.149, 4.346], [5.508, 5.204, 2.532], [0.727, 6.776, 1.933], [1.83, 7.995, 11.218], [10.254, 7.17, 3.397], [8.456, 8.375, 2.269], [10.834, 9.587, 2.823], [4.077, 5.141, 4.882], [1.332, 7.614, 4.417], [2.263, 1.608, 4.342], [5.605, 5.597, 11.35], [1.791, 10.179, 4.216], [9.438, 9.889, 9.386], [1.659, 8.903, 8.925], [9.719, 8.031, 11.346], [6.829, 4.017, 7.251], [10.08, 5.283, 11.186], [2.33, 10.689, 11.022], [3.546, 4.007, 11.121], [8.446, 1.679, 5.596], [9.279, 8.646, 7.196], [5.859, 7.655, 1.447], [6.628, 4.497, 4.531], [9.655, 4.312, 7.329], [7.518, 1.038, 0.053], [1.695, 0.891, 6.9], [4.938, 10.614, 5.662], [8.876, 9.053, 4.74], [3.736, 8.454, 5.055], [0.418, 0.636, 9.346], [3.544, 6.324, 9.789], [5.838, 1.605, 4.099], [8.404, 11.077, 7.294], [5.779, 2.697, 1.064], [10.626, 3.446, 9.57], [11.268, 2.682, 3.29], [9.347, 10.658, 0.376], [7.822, 3.493, 11.027], [3.364, 6.167, 1.006], [6.717, 8.716, 6.258], [8.592, 2.054, 8.279], [10.81, 0.296, 4.377], [4.065, 4.283, 7.729], [2.913, 8.502, 2.51], [8.363, 6.633, 5.836], [2.068, 1.937, 11.124], [0.974, 0.477, 2.08], [0.041, 9.866, 10.933], [0.332, 5.221, 4.135], [8.302, 2.857, 2.384]], "Si": [[2.481, 8.765, 4.096], [8.038, 11.35, 1.034], [9.931, 9.549, 10.864], [2.428, 1.932, 5.891], [0.37, 6.716, 3.538], [9.965, 2.978, 8.147], [3.998, 5.541, 11.113], [10.711, 4.178, 3.566], [8.044, 1.127, 7.051], [11.316, 4.779, 10.233], [6.197, 6.087, 1.281], [2.21, 3.376, 0.304], [6.646, 2.388, 11.188], [8.245, 8.23, 6.022], [9.6, 10.106, 7.803], [0.321, 0.667, 7.753], [5.469, 5.629, 4.194], [1.571, 9.432, 10.457], [9.627, 8.737, 3.379]], "Zr": [[9.443, 1.487, 3.865], [9.441, 3.338, 0.648], [9.597, 6.603, 1.22], [5.441, 2.919, 7.972], [2.006, 6.94, 8.739], [8.242, 4.695, 6.005], [0.728, 0.579, 11.344], [6.411, 3.068, 2.878]]}}, "run_times": ["melt and quench on the learned potential PET-MAD-S 1.6 (with VASP's single points, to correct its pressure), 6 runs (100 to 101 atoms): 6,429 to 18,368 s each on 4 vCPUs (AMD EPYC).", "r²SCAN+rVV10 relaxation in VASP, 6 runs (100 to 101 atoms): 475 to 1,329 s each on 16 vCPUs (AMD EPYC, Intel Xeon).", "r²SCAN response to a field in VASP, 4 runs (100 to 101 atoms): 973 to 3,204 s each on 16 vCPUs (AMD EPYC).", "r²SCAN response to a field in VASP (again, by damped steps, as the Born charges had missed their sum rule), 2 runs (100 to 101 atoms): 1,821 to 2,164 s each on 16 vCPUs (AMD EPYC, Intel Xeon).", "r²SCAN+rVV10 force constants in VASP, 4 runs (100 to 101 atoms): 945 to 1,862 s each on 16 vCPUs (AMD EPYC, Intel Xeon).", "r²SCAN+rVV10 elastic constants in VASP, 6 runs (100 to 101 atoms): 1,563 to 3,244 s each on 16 vCPUs (AMD EPYC, Intel Xeon).", "HSE06 levels in VASP, 4 runs (100 to 101 atoms): 204 to 349 s each on 16 vCPUs (AMD EPYC, Intel Xeon).", "r²SCAN optical spectrum in VASP, 4 runs (100 to 101 atoms): 603 to 1,096 s each on 16 vCPUs (AMD EPYC, Intel Xeon)."]}